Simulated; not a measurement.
{"formula": "C26H31NO3", "space_group": "P1", "property": "effective masses", "method": {"name": "r²SCAN+rVV10 without spin–orbit coupling or phonons, as the bare bands' conductivity masses, averaged over each edge's carriers at 300 K", "program": "The DFT code and BoltzTraP2 26.3.1"}, "notes": ["A carrier's mass is the harmonic mean over directions.", "The distance to the next band is the least at one k-point, among the states within 0.1 eV of the edge.", "A density-of-states mass gives the effective density of states at 300 K, and can lie under the conductivity mass where a band isn't parabolic.", "Values are capped at 50 mₑ. A heavier mass is only rough, and the interpolation's noise can make it far too light.", "Coordinates of k are in the reciprocal axes of the conventional cell.", "The remaining notes are on the crystal's structure and ground state.", "In a crystal of molecules, the gap in r²SCAN+rVV10 was typically 35 to 45% narrower than by G₀W₀ in our tests."], "caution": "Some of these results are doubtful; see the notes after them.", "structure": {"cell": {"a": 5.667, "b": 8.793, "c": 11.271, "alpha": 109.18, "beta": 93.99, "gamma": 100.91}, "sites": [["C", "1a", 0, 0, 0], ["C", "1a", -0.0008, 0.0476, 0.4042], ["C", "1a", -0.0009, 0.5068, 0.5205], ["C", "1a", 0.0467, 0.882, 0.8759], ["C", "1a", 0.0487, 0.6366, 0.4573], ["C", "1a", 0.0513, 0.5856, 0.6644], ["C", "1a", 0.0979, 0.1161, 0.532], ["C", "1a", 0.1804, 0.3764, 0.0123], ["C", "1a", 0.2338, 0.1312, 0.0689], ["C", "1a", 0.2499, 0.4937, 0.9563], ["C", "1a", 0.3034, 0.2499, 0.0004], ["C", "1a", 0.4428, 0.4851, 0.8862], ["C", "1a", 0.4904, 0.2385, 0.9258], ["C", "1a", 0.5605, 0.356, 0.8693], ["C", "1a", 0.6045, 0.37, 0.3628], ["C", "1a", 0.613, 0.9558, 0.4628], ["C", "1a", 0.6228, 0.5496, 0.5969], ["C", "1a", 0.6389, 0.8852, 0.2323], ["C", "1a", 0.6671, 0.5032, 0.3034], ["C", "1a", 0.712, 0.0211, 0.5903], ["C", "1a", 0.7281, 0.4227, 0.4993], ["C", "1a", 0.755, 0.9669, 0.3684], ["C", "1a", 0.8137, 0.7813, 0.7895], ["C", "1a", 0.9141, 0.9076, 0.0862], ["C", "1a", 0.9415, 0.5652, 0.3176], ["C", "1a", 0.9557, 0.1026, 0.6254], ["H", "1a", 0.0226, 0.4613, 0.2697], ["H", "1a", 0.0346, 0.1565, 0.7248], ["H", "1a", 0.0312, 0.385, 0.0677], ["H", "1a", 0.0749, 0.494, 0.7082], ["H", "1a", 0.1133, 0.058, 0.3325], ["H", "1a", 0.1061, 0.4144, 0.4847], ["H", "1a", 0.1611, 0.8035, 0.8952], ["H", "1a", 0.1513, 0.9525, 0.8253], ["H", "1a", 0.1559, 0.5934, 0.9704], ["H", "1a", 0.2116, 0.6871, 0.6975], ["H", "1a", 0.2028, 0.2005, 0.1645], ["H", "1a", 0.2449, 0.6843, 0.4693], ["H", "1a", 0.2878, 0.1795, 0.5588], ["H", "1a", 0.3807, 0.0695, 0.0786], ["H", "1a", 0.4076, 0.3335, 0.3598], ["H", "1a", 0.4217, 0.8963, 0.4357], ["H", "1a", 0.4463, 0.8865, 0.2229], ["H", "1a", 0.4996, 0.5797, 0.8457], ["H", "1a", 0.4745, 0.4911, 0.6354], ["H", "1a", 0.5811, 0.137, 0.9122], ["H", "1a", 0.5548, 0.6345, 0.5581], ["H", "1a", 0.5865, 0.608, 0.3495], ["H", "1a", 0.588, 0.4543, 0.2034], ["H", "1a", 0.5991, 0.0088, 0.662], ["H", "1a", 0.6562, 0.7569, 0.1952], ["H", "1a", 0.6615, 0.2594, 0.3056], ["H", "1a", 0.7094, 0.3476, 0.8136], ["H", "1a", 0.7134, 0.313, 0.5267], ["H", "1a", 0.8599, 0.0624, 0.9822], ["H", "1a", 0.9867, 0.6561, 0.2711], ["H", "1a", 0.9713, 0.7422, 0.5057], ["O", "1a", 0.6193, 0.8255, 0.8028], ["O", "1a", 0.7409, 0.9683, 0.15], ["O", "1a", 0.9965, 0.7966, 0.101], ["N", "1a", 0.8289, 0.643, 0.6962]], "relaxed_in": "r²SCAN+rVV10", "starting_structure": "a measured one from the Crystallography Open Database"}, "values": {"electron_mass_mₑ": 4.9, "electron_masses_by_direction_mₑ": {"at 2° from a": 1.8, "at 15° from [01−1]": 24, "at 10° from [011]": 46}, "electron_density_of_states_mass_mₑ": 5.5, "effective_density_of_conduction_states_at_300_K_per_cm3": 3.2e+20, "conduction_bottom_at": "zone-boundary point k = (0.5, 0, −0.5)", "distance_to_the_next_conduction_band_eV": 0.08, "hole_mass_mₑ": 26, "hole_masses_by_direction_mₑ": {"at 7° from a": 12, "at 11° from [01−1]": 49, "at 24° from the normal to the ac plane": "over 50"}, "hole_density_of_states_mass_mₑ": 14, "effective_density_of_valence_states_at_300_K_per_cm3": 1.3e+21, "valence_top_at": "zone-boundary point k = (0.5, −0.5, 0)", "distance_to_the_next_valence_band_eV": 0.22}, "ground_state": {"method": "r²SCAN+rVV10", "program": "dft", "energy_above_hull_meV_per_atom": 128, "magnetic_order": "none"}, "notes_on_the_results": {"notes": ["The valence band comes within 0.02 eV of its top at the zone-boundary point k = (0.5, 0, −0.5) too.", "Holes, whose edge lies at the zone-boundary point k = (0.5, −0.5, 0): 12.2 mₑ at 7° from a, 48.6 at 11° from [01−1] and 80 at 24° from the normal to the ac plane, with a harmonic mean of 26.1. Their band comes within 0.02 eV of that edge at the zone-boundary point k = (0.5, 0, −0.5), where the gap counts as direct. Their density-of-states mass, with all bands and valleys, is 14.2 mₑ. At the edge's own wavevector, the next band lies 0.29 eV lower. Among the states within 0.1 eV of the edge, that vertical distance falls to about 0.22 eV.", "HSE06 puts the valence top at zone-boundary point k = (0, 0, 0.5), so the holes' masses may differ from these.", "The remaining notes are on the crystal's structure and ground state.", "Its volume ends 7% smaller than in the measured structure from which it began. The calculation leaves out thermal and zero-point expansion."], "on_the_method": {"known_error": "We have no test on crystals of molecules or on bands as narrow as its electrons' and holes', whose masses depend strongly on the functional, and whose real carriers often hop as small polarons."}}, "run_times": {"this_property": ["r²SCAN+rVV10 single point with band energies, 6 runs (61 atoms, 24 k-points): from 7 s (bands at 1 k-point) to 83 s (bands at 320 k-points) on 16 vCPUs (AMD EPYC), summing to 4.8 min.", "BoltzTraP2, band interpolation and Boltzmann transport (61 atoms, 8 bands, 478 irreducible k-points): 8 s on 4 vCPUs (AMD EPYC).", "Together these used 78 vCPU-minutes."]}}